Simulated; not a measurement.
{"material": "Sn(100) on Mo₂N(101) (anti-anatase structure)", "family": "metal films on conducting carbides and nitrides", "design": {"metal": "Sn(100)", "substrate": "Mo2N(101)"}, "interface": "Sn(100) on Mo₂N(101) (anti-anatase structure)", "metal_structure": "β-tin", "model": "A clean film on a clean face, at 0 K. It is strained to a common cell with at least six of its atoms to a layer, and never to a smaller one or a multiple of that, even where the two lattices match, so it usually meets the face at many different sites. The work of adhesion is the work to part them, or twice the metal's surface energy if that is less. The contact angle follows from it by the Young–Dupré equation.", "method": "r²SCAN+rVV10 with PAW at 450 eV, in the DFT code. The learned potential PET-MAD searched for the face's reconstruction and the film's placing, and DFT relaxed the lowest that it found, with the ceramic's lower half held and the film's outer layers rigid. There is no dipole correction. Each material's crystal and surface energy, and an insulator's band edges, were calculated once beforehand, and aren't among this design's timed runs.", "check_against_measurements": {"summary": "The work of adhesion was compared with published wetting, mostly read at second hand (Samsonov 1980, Xiao 1996, Nicholas 1998, Frage 2002, and others). Nearly all is of liquid drops, whose works were divided by 0.78, the median ratio of the liquids' measured tensions to the calculated surface energies. Only six pairs on these crystals were scored, too few for a verdict. Changes between Ag, Cu, Co and Ni on TiN were 0.89 J/m² off, against 1.68 for predicting none. The one change of substrate was 2.7 J/m² off, against a single doubtful angle for Co on ZrN, so the least change is supported only for a change of metal. On TiN and TiC, Ag, Cu, Co and Sn came out 0.5 to 1.2 J/m² too high. Pairs that reacted in the laboratory or were disputed were left out, though some are allowed here, such as Co on TiC. The angle was not scored, and the height is unchecked. Those six are all on the rock salt structure. Two that were found later, Cu on Mo₂C and Ag on Ti₂SnC, were missed by 0.1 and 0.2 J/m². The second was calculated to wet fully, so its value is just twice silver's surface energy. The other structures are unchecked, as are films of Sb, Bi and compounds.", "properties": {"work of adhesion": {"bar": "missed, with an error in a change of 1.30 J/m² where at most 0.45 was allowed, on 4 independent changes where 8 were needed", "least_change_taken_as_resolved": "1.5 J/m²"}}}, "caution": "Some of these results are doubtful; see the notes after them.", "work_of_adhesion_J_per_m2": 1.19, "work_to_part_J_per_m2": 2.16, "work_to_part_before_sides_relax_J_per_m2": 2.98, "work_to_part_by_PET_MAD_J_per_m2": 1.56, "given_back_as_sides_relax_J_per_m2": {"film": 0.44, "ceramic": 0.39}, "contact_angle_degrees": 0, "metal_surface_energy_J_per_m2": 0.59, "ceramic_surface_energy_mean_of_both_faces_J_per_m2": 2.63, "first_layer_above_highest_ceramic_atom_angstrom": 1.87, "first_layer_to_nearest_ceramic_atom": {"Sn–Mo": {"least_angstrom": 2.84, "mean_angstrom": 2.9, "film_atoms": 8, "film_atoms_near_the_least": 8, "near_means_within_angstrom": 0.35}, "Sn–N": {"least_angstrom": 2.16, "mean_angstrom": 3.0, "film_atoms": 8, "film_atoms_near_the_least": 1, "near_means_within_angstrom": 0.35}}, "in_the_top_angstrom_of_a_cell_of_the_bare_face": "1 N and 1 Mo", "area_angstrom2": 76.2, "film_principal_strains": [0.0619, -0.0305], "angle_as_laid_between_film_shortest_in_plane_bond_and_face_shortest_repeat_degrees": 32.4, "k_mesh": [3, 3, 1], "crystals": ["Mo₂N is indexed in I41/amd, with a = 4.248 Å, c = 7.903 Å, as DFT relaxed it. It started from the Crystallography Open Database's entry 1541975, which PET-MAD relaxed first."], "structure_relaxed_by_PET_MAD": {"cell_angstrom": [[-3.635, -7.678, 0.0], [8.11, -3.839, 0.0], [0.0, 0.0, 32.141]], "elements": ["Mo", "Mo", "Mo", "Mo", "N", "N", "N", "N", "N", "N", "N", "N", "Mo", "Mo", "Mo", "Mo", "Mo", "Mo", "Mo", "Mo", "Mo", "Mo", "Mo", "Mo", "Mo", "Mo", "Mo", "Mo", "N", "N", "N", "N", "N", "N", "N", "N", "Mo", "Mo", "Mo", "Mo", "Mo", "Mo", "Mo", "Mo", "Mo", "Mo", "Mo", "Mo", "Mo", "Mo", "Mo", "Mo", "N", "N", "N", "N", "N", "N", "N", "N", "Mo", "Mo", "Mo", "Mo", "Mo", "Mo", "Mo", "Mo", "Mo", "Mo", "Mo", "Mo", "Sn", "Sn", "Sn", "Sn", "Sn", "Sn", "Sn", "Sn", "Sn", "Sn", "Sn", "Sn", "Sn", "Sn", "Sn", "Sn", "Sn", "Sn", "Sn", "Sn", "Sn", "Sn", "Sn", "Sn", "Sn", "Sn", "Sn", "Sn", "Sn", "Sn", "Sn", "Sn"], "positions_angstrom": [[0.931, -7.499, 5.693], [2.749, -3.659, 5.693], [5.895, -7.499, 5.693], [7.712, -3.659, 5.693], [1.841, -5.582, 5.5], [3.659, -1.743, 5.5], [6.805, -5.582, 5.5], [4.987, -9.421, 5.5], [-0.752, -6.705, 6.407], [1.065, -2.866, 6.407], [4.211, -6.705, 6.407], [6.029, -2.866, 6.407], [0.201, -4.809, 6.519], [2.019, -0.969, 6.519], [5.165, -4.809, 6.519], [3.347, -8.648, 6.519], [-2.34, -5.95, 7.386], [-0.522, -2.111, 7.386], [2.624, -5.95, 7.386], [4.441, -2.111, 7.386], [0.314, -7.211, 8.244], [2.132, -3.372, 8.244], [5.278, -7.211, 8.244], [7.096, -3.372, 8.244], [-0.308, -4.564, 9.161], [1.509, -0.724, 9.161], [4.655, -4.564, 9.161], [2.838, -8.403, 9.161], [-1.33, -6.432, 9.241], [0.487, -2.593, 9.241], [3.633, -6.432, 9.241], [5.451, -2.593, 9.241], [1.153, -7.596, 10.17], [2.971, -3.756, 10.17], [6.117, -7.596, 10.17], [7.934, -3.756, 10.17], [1.974, -5.634, 10.222], [3.792, -1.795, 10.222], [6.938, -5.634, 10.222], [5.12, -9.474, 10.222], [-0.553, -6.777, 11.178], [1.266, -2.945, 11.17], [4.441, -6.802, 11.203], [6.28, -2.973, 11.195], [-1.0, -4.226, 12.046], [0.866, -0.417, 12.016], [4.076, -4.262, 11.949], [2.213, -8.132, 11.979], [1.411, -5.36, 12.783], [3.145, -1.467, 12.897], [6.346, -5.369, 13.101], [4.506, -9.191, 13.009], [0.497, -7.301, 12.883], [2.353, -3.472, 12.835], [5.444, -7.318, 13.01], [7.344, -3.515, 13.012], [-0.093, -4.544, 15.164], [1.112, -1.711, 15.733], [3.648, -5.48, 15.805], [1.793, -9.322, 15.756], [-0.948, -6.33, 14.015], [0.793, -2.886, 14.017], [3.779, -6.577, 13.992], [5.743, -2.768, 14.016], [1.507, -7.772, 14.57], [3.41, -3.942, 14.509], [-1.854, -3.78, 14.84], [-3.187, -7.811, 14.665], [1.559, -5.491, 15.67], [3.169, -1.671, 15.575], [5.646, -5.27, 15.78], [3.896, -9.262, 15.697], [3.198, -11.082, 17.815], [6.37, -10.197, 16.865], [8.099, -15.381, 17.615], [5.082, -16.459, 18.322], [4.286, -13.813, 17.36], [7.102, -12.566, 18.43], [1.384, -15.115, 17.606], [10.013, -11.638, 17.58], [2.352, -14.36, 20.487], [5.212, -13.367, 20.799], [3.104, -7.522, 20.784], [8.414, -12.336, 20.983], [1.579, -11.324, 20.749], [4.45, -10.378, 20.583], [6.823, -16.049, 20.803], [3.666, -17.137, 20.895], [2.512, -10.996, 23.708], [5.448, -10.036, 23.708], [7.685, -15.795, 23.708], [4.749, -16.755, 23.708], [4.365, -13.636, 23.708], [7.301, -12.676, 23.708], [1.428, -14.595, 23.708], [10.237, -11.716, 23.708], [2.162, -14.355, 26.641], [5.099, -13.396, 26.641], [2.861, -7.637, 26.641], [8.035, -12.436, 26.641], [1.778, -11.236, 26.641], [4.714, -10.276, 26.641], [6.951, -16.035, 26.641], [4.015, -16.995, 26.641]]}, "structure_relaxed_by_DFT": {"cell_angstrom": [[-3.635, -7.678, 0.0], [8.11, -3.839, 0.0], [0.0, 0.0, 32.141]], "elements": ["Mo", "Mo", "Mo", "Mo", "N", "N", "N", "N", "N", "N", "N", "N", "Mo", "Mo", "Mo", "Mo", "Mo", "Mo", "Mo", "Mo", "Mo", "Mo", "Mo", "Mo", "Mo", "Mo", "Mo", "Mo", "N", "N", "N", "N", "N", "N", "N", "N", "Mo", "Mo", "Mo", "Mo", "Mo", "Mo", "Mo", "Mo", "Mo", "Mo", "Mo", "Mo", "Mo", "Mo", "Mo", "Mo", "N", "N", "N", "N", "N", "N", "N", "N", "Mo", "Mo", "Mo", "Mo", "Mo", "Mo", "Mo", "Mo", "Mo", "Mo", "Mo", "Mo", "Sn", "Sn", "Sn", "Sn", "Sn", "Sn", "Sn", "Sn", "Sn", "Sn", "Sn", "Sn", "Sn", "Sn", "Sn", "Sn", "Sn", "Sn", "Sn", "Sn", "Sn", "Sn", "Sn", "Sn", "Sn", "Sn", "Sn", "Sn", "Sn", "Sn", "Sn", "Sn"], "positions_angstrom": [[0.931, -7.499, 5.693], [2.749, -3.659, 5.693], [5.895, -7.499, 5.693], [7.712, -3.659, 5.693], [1.841, -5.582, 5.5], [3.659, -1.743, 5.5], [6.805, -5.582, 5.5], [4.987, -9.421, 5.5], [-0.752, -6.705, 6.407], [1.065, -2.866, 6.407], [4.211, -6.705, 6.407], [6.029, -2.866, 6.407], [0.201, -4.809, 6.519], [2.019, -0.969, 6.519], [5.165, -4.809, 6.519], [3.347, -8.648, 6.519], [-2.34, -5.95, 7.386], [-0.522, -2.111, 7.386], [2.624, -5.95, 7.386], [4.441, -2.111, 7.386], [0.314, -7.211, 8.244], [2.132, -3.372, 8.244], [5.278, -7.211, 8.244], [7.096, -3.372, 8.244], [-0.308, -4.564, 9.161], [1.509, -0.724, 9.161], [4.655, -4.564, 9.161], [2.838, -8.403, 9.161], [-1.33, -6.432, 9.241], [0.487, -2.593, 9.241], [3.633, -6.432, 9.241], [5.451, -2.593, 9.241], [1.153, -7.596, 10.17], [2.971, -3.756, 10.17], [6.117, -7.596, 10.17], [7.934, -3.756, 10.17], [1.974, -5.634, 10.222], [3.792, -1.795, 10.222], [6.938, -5.634, 10.222], [5.12, -9.474, 10.222], [-0.532, -6.797, 11.13], [1.272, -2.964, 11.143], [4.455, -6.793, 11.193], [6.297, -2.954, 11.183], [-0.997, -4.27, 11.981], [0.849, -0.417, 12.032], [4.045, -4.254, 11.969], [2.198, -8.118, 11.984], [1.483, -5.4, 12.751], [3.12, -1.473, 12.838], [6.296, -5.347, 13.113], [4.524, -9.188, 12.993], [0.479, -7.311, 12.862], [2.294, -3.461, 12.85], [5.499, -7.316, 13.016], [7.305, -3.485, 13.037], [-0.006, -4.607, 13.985], [1.15, -1.482, 15.701], [3.343, -5.513, 15.706], [1.665, -9.341, 15.713], [-1.128, -6.459, 13.861], [0.794, -2.664, 14.069], [3.78, -6.655, 13.941], [5.655, -2.756, 13.996], [1.39, -7.712, 14.615], [3.282, -3.931, 14.54], [-1.794, -3.807, 14.886], [-3.382, -7.602, 14.78], [1.232, -5.373, 15.591], [3.15, -1.64, 15.577], [5.388, -5.327, 15.722], [3.7, -9.094, 15.679], [3.255, -11.179, 17.555], [6.494, -9.95, 16.667], [8.317, -15.107, 17.537], [5.628, -16.142, 18.331], [4.217, -13.99, 17.008], [7.3, -12.2, 18.314], [1.46, -15.163, 17.716], [10.191, -11.3, 17.587], [2.763, -14.027, 20.497], [5.437, -12.688, 20.542], [3.403, -6.779, 20.561], [8.903, -11.968, 20.731], [2.013, -10.991, 20.374], [4.739, -9.677, 20.801], [7.076, -15.322, 20.864], [4.134, -16.77, 20.802], [3.203, -10.38, 23.544], [6.14, -9.42, 23.544], [8.377, -15.179, 23.544], [5.441, -16.139, 23.544], [5.056, -13.019, 23.544], [7.992, -12.059, 23.544], [2.12, -13.979, 23.544], [10.929, -11.1, 23.544], [2.854, -13.739, 26.478], [5.79, -12.779, 26.478], [3.553, -7.02, 26.478], [8.726, -11.82, 26.478], [2.47, -10.62, 26.478], [5.406, -9.66, 26.478], [7.643, -15.419, 26.478], [4.707, -16.379, 26.478]]}, "work_of_adhesion_is_capped": "The calculated work to part is larger than the metal's own work of cohesion, so the work of adhesion is the latter. The work to part is the interface's, and a margin of under about 0.1 J/m² doesn't settle which would break first.", "notes_on_the_results": {"warnings": ["The first layer's atoms have moved sideways against one another by 0.6 Å in rms, so that layer has turned or rearranged under the rest of the film, and the results are for that structure. In PET-MAD this placing takes 1.56 J/m² to part, against a median of 1.50 for all 16.", "The first layer has been pulled out of shape. For 1 of its 8 Sn, the nearest atom of the film's other layers is 4.41 Å away, against 3.03 Å as it was laid. Parting the film just behind that layer wasn't calculated."]}, "run_times": ["search of a film's placings with PET-MAD (104 atoms): 67 s on 16 vCPUs (Intel Xeon).", "r²SCAN+rVV10 relaxation of a slab, 6 runs (32 to 104 atoms): 57 to 2,406 s each on 16 vCPUs (AMD EPYC, Intel Xeon)."]}